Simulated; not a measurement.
{"formula": "NaGd(NH2)4", "space_group": "C2/c", "property": "electric field gradients and quadrupole couplings", "method": {"name": "r²SCAN", "program": "dft", "known_error": "In our tests on 74 crystals, none a known magnet or with a U, 83 quadrupole couplings lay typically 10% from the measured ones, but small ones can be far off, and in four salts with nearly degenerate d orbitals Fe's Mössbauer splittings were mostly 1.6 to 3 times too large."}, "notes": ["The gradients are for atoms at rest. Vzz is the tensor's principal value of largest size. A coupling is the size of eQVzz/h, for the isotope's tabulated quadrupole moment Q (Stone, IAEA, INDC(NDS)-0833, 2021). A site's number counts its element's sites in the structure's order.", "Spin–orbit coupling is left out, which can move the gradients at and beside Gd. In our tests it moved some heavy elements' by next to nothing, and Bi's in Bi₂Se₃ by over half.", "The gradient at Gd is less sure than the known error says: in our tests on three metals, Gd's was 0.4 to 1.6 times the measured one.", "The gradients are those of the magnetic state, whose order, uneven filling of the orbitals or slight distortion can give a site a gradient or an asymmetry that the structure's symmetry forbids. Where it makes a site's atoms differ, the largest is given. An NQR line leaves out the hyperfine field of that order, which would split it.", "Our tests had no ²H, and no ¹⁴N in a molecule. Where water or a CH₃, NH₃ or NH₄ group turns, a measured coupling is an average, and can be far smaller.", "The remaining notes are on the crystal's structure and ground state.", "The gap in r²SCAN is typically 20 to 30% too narrow, by our tests.", "r²SCAN can choose the wrong magnetic order, or give one to a crystal that really has none."], "caution": "Some of these results are doubtful; see the notes after them.", "structure": {"cell": {"a": 7.074, "b": 15.549, "c": 6.017, "beta": 123.45}, "sites": [["Na", "4e", 0, 0.0446, 0.25], ["Gd", "4e", 0, 0.816, 0.25], ["N", "8f", 0.2331, 0.0755, 0.7394], ["N", "8f", 0.2477, 0.3052, 0.7679], ["H", "8f", 0.1286, 0.3507, 0.6547], ["H", "8f", 0.1598, 0.4537, 0.0813], ["H", "8f", 0.1615, 0.4069, 0.3183], ["H", "8f", 0.1898, 0.2137, 0.3415]], "relaxed_in": "r²SCAN", "starting_structure": "a guess, made by putting other elements into another crystal's structure, and relaxing or resizing it with learned potentials"}, "values": {"sites": {"Na": {"Vzz_1e21_V_per_m2": -1.16, "asymmetry": 0.2, "Vzz_axis": "at 85° to the line to its nearest atom, an H", "isotope": "23Na", "quadrupole_coupling_size_MHz": 2.92, "highest_NQR_line_MHz": 1.47}, "Gd": {"Vzz_1e21_V_per_m2": -6.49, "asymmetry": 0.95, "isotope": "155Gd", "quadrupole_coupling_size_MHz": 199, "highest_NQR_line_MHz": 114}, "N1": {"Vzz_1e21_V_per_m2": -7.24, "asymmetry": 0.82, "isotope": "14N", "quadrupole_coupling_size_MHz": 3.58, "highest_NQR_line_MHz": 3.42}, "N2": {"Vzz_1e21_V_per_m2": -6.47, "asymmetry": 0.91, "isotope": "14N", "quadrupole_coupling_size_MHz": 3.2, "highest_NQR_line_MHz": 3.13}, "H1": {"Vzz_1e21_V_per_m2": 3.73, "asymmetry": 0.11, "isotope": "2H", "quadrupole_coupling_size_MHz": 0.258, "highest_NQR_line_MHz": 0.201}, "H2": {"Vzz_1e21_V_per_m2": 3.76, "asymmetry": 0.12, "isotope": "2H", "quadrupole_coupling_size_MHz": 0.26, "highest_NQR_line_MHz": 0.203}, "H3": {"Vzz_1e21_V_per_m2": 3.86, "asymmetry": 0.13, "isotope": "2H", "quadrupole_coupling_size_MHz": 0.267, "highest_NQR_line_MHz": 0.209}, "H4": {"Vzz_1e21_V_per_m2": 3.82, "asymmetry": 0.1, "isotope": "2H", "quadrupole_coupling_size_MHz": 0.264, "highest_NQR_line_MHz": 0.205}}}, "ground_state": {"method": "r²SCAN", "program": "dft", "energy_above_hull_meV_per_atom": 0, "magnetic_order": "antiferromagnetic"}, "notes_on_the_results": {"notes": ["Where the asymmetry is near 1, Vzz's sign and axis say little."]}, "run_times": {"this_property": ["r²SCAN single point with electric field gradients (28 atoms, 144 k-points, spin-polarised): 81 s on 16 vCPUs (Intel Xeon)."]}}